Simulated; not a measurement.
{"formula": "NaCa2TiCl8", "space_group": "P2/m", "property": "relaxed structure and formation energy", "method": {"name": "r²SCAN+U+rVV10 (U = 1.4 eV on Ti)", "program": "dft", "known_error": "On oxides and halides with a U in our tests, it missed measured formation enthalpies by 0.03 eV per atom and volumes by 2% on average. Its competing phases and elements may have used any of our builds. Put on one zero, their energies agreed within 0.13 meV per atom in nine of ten, but about one magnetic run in fifty ended in another state."}, "notes": ["A learned potential took the relaxation's first steps, and DFT finished it. No distortion of lower symmetry was looked for, except any that an order of spins or orbitals brings, so the crystal may be unstable against one.", "The hull is built from a list of measured and predicted phases of these elements, in the same method. Most of those were relaxed by a learned potential and then loosely by DFT, which in a few left the potential's cell as it was.", "The energies of the metals with a U, and of O₂, F₂ and Cl₂, each have a shift that is fitted to measured formation enthalpies.", "A label such as Cl1 counts that element's sites, in the structure's order.", "The formation energy is relative to bcc Na, fcc Ca, Ti's fitted energy and Cl₂'s fitted energy.", "Our list of phases has no other structure of this formula, so none was compared.", "Its gap is called direct or indirect in the zone of the magnetic cell, which is twice as large as the crystal's primitive cell and folds its bands.", "In our tests on five chlorides and bromides, the gap in r²SCAN with a U was up to 1.5 eV too narrow.", "r²SCAN+U+rVV10 can choose the wrong magnetic order, or give one to a crystal that really has none.", "A U can give moments to a compound with one d electron that really has none, as it does the metal SrVO₃, and VO₂, whose ions really pair."], "caution": "Some of these results are doubtful; see the notes after them.", "structure": {"cell": {"a": 5.988, "b": 8.06, "c": 6.318, "beta": 90.37}, "sites": [["Na", "1a", 0, 0, 0], ["Ca", "2l", 0.5, 0.2489, 0.5], ["Ti", "1b", 0, 0.5, 0], ["Cl", "2m", 0.2621, 0, 0.3387], ["Cl", "2n", 0.243, 0.5, 0.3233], ["Cl", "4o", 0.2298, 0.2837, 0.8479]], "relaxed_in": "r²SCAN+U+rVV10 (U = 1.4 eV on Ti)", "before_relaxation": {"source": "a calculated one from the Alexandria database", "space_group": "P2/m", "cell": {"a": 6.143, "b": 8.245, "c": 6.362, "beta": 90.36}, "sites": [["Na", "1a", 0, 0, 0], ["Ca", "2l", 0.5, 0.2494, 0.5], ["Ti", "1b", 0, 0.5, 0], ["Cl", "2m", 0.2799, 0, 0.3289], ["Cl", "2n", 0.257, 0.5, 0.3075], ["Cl", "4o", 0.2131, 0.2874, 0.8353]]}}, "values": {"formation_energy_eV_per_atom": -2.317, "energy_above_hull_meV_per_atom": 31, "band_gap_eV": 1.86, "gap_is_direct": false, "least_direct_gap_eV": 1.87, "density_g_per_cm3": 2.37, "volume_Å3_per_atom": 25.41, "magnetic_order": "antiferromagnetic", "kind_of_order_is_decided_in_this_method": false, "net_moment_μB_per_formula_unit": 0.0, "dimensions_of_bonding": 3, "is_polar": false, "nearest_neighbours_Å": {"Ti–Cl": 2.42, "Na–Cl": 2.65, "Ca–Cl": 2.66}, "neighbours": {"Na": "6 Cl (2 at 2.65 and 4 at 2.84 Å) [NaCl₆ octahedron, angles 73 to 107°]", "Ca": "6 Cl (2 at 2.66, 2 at 2.75 and 2 at 2.77 Å) [CaCl₆ octahedron, angles 82 to 96°]", "Ti": "6 Cl (4 at 2.42 and 2 at 2.50 Å) [TiCl₆ octahedron]", "Cl1": "1 Na at 2.65 Å and 2 Ca at 2.66 Å", "Cl2": "1 Ti at 2.50 Å and 2 Ca at 2.77 Å", "Cl3": "1 Ti at 2.42 Å, 1 Ca at 2.75 Å and 1 Na at 2.84 Å"}, "lowest_mixture_of_other_formulas": [{"formula": "CaCl2", "space_group": "Pbca", "share_of_atoms": 0.5, "formation_energy_eV_per_atom": -2.734, "structure_is_by_analogy": true}, {"formula": "TiCl3", "space_group": "C2/m", "share_of_atoms": 0.333, "formation_energy_eV_per_atom": -1.898, "structure_is_from": "the Materials Project"}, {"formula": "NaCl", "space_group": "Fm-3m", "share_of_atoms": 0.167, "formation_energy_eV_per_atom": -2.091, "structure_is_from": "the Materials Project"}], "energy_above_that_mixture_meV_per_atom": 31}, "notes_on_the_results": {"notes": ["The lowest orders that were compared lie within 1 meV per magnetic atom of each other, so in this method the crystal would order only below about 10 K, if at all, unless other pairs of spins couple more strongly.", "Through its 6 Cl, Na shares edges with 2 Ti, and corners with 8 Ca. Through its 6 Cl, Ca shares edges with 2 Ca, and corners with 4 Na and 4 Ti. Through its 6 Cl, Ti shares edges with 2 Na, and corners with 8 Ca.", "The CaCl₂ in the mixture lies 10 meV per atom below a measured form, which is in space group Pnnm (COD 1011280).", "The magnetic order is undecided, since the lowest states are too close to rank with confidence.", "The gap depends on the order: in r²SCAN+U+rVV10 and on the same k-points, another state, with a net moment of 1.0 μB per formula unit, has a gap that is 0.18 eV narrower.", "Occupations of the d shells' natural orbitals, out of 1 for each spin, with U = 1.4 eV on Ti: Ti, majority 0.99, 0.27, 0.22, 0.11, 0.10 and minority 0.23, 0.20, 0.09, 0.08, 0.06.", "The electrons with a U may settle in several states, and this is the lowest that a search found in this cell."]}, "run_times": {"relaxation_and_ground_state": ["The learned potential PET-MAD, first guess at the structure, which DFT may not use (12 atoms): 19 s on 4 vCPUs (AMD EPYC).", "r²SCAN+U+rVV10 single point, 6 runs (12 atoms): from 11 s (36 k-points, light settings) to 23 s (36 k-points, spin-polarised) on 4 vCPUs (Intel Xeon), summing to 1.8 min.", "r²SCAN+U+rVV10 single point, 12 runs (spin-polarised): from 8 s (24 atoms, 18 k-points, light settings) to 50 s (24 atoms, 75 k-points) on 16 vCPUs (Intel Xeon), summing to 3.4 min.", "r²SCAN+U+rVV10 search for the lowest filling of the orbitals, 2 runs (spin-polarised, light settings): 66 s (24 atoms, 6 k-points) and 4.3 min (12 atoms, 8 k-points) on 4 vCPUs (Intel Xeon).", "r²SCAN+U+rVV10 relaxation (12 atoms, 36 k-points, spin-polarised, 5 steps): 11 s on 16 vCPUs (Intel Xeon).", "r²SCAN+U+rVV10 single point with band energies, 2 runs (24 atoms, 75 k-points, spin-polarised): 38 s (bands at 10 k-points) and 69 s (bands at 52 k-points) on 16 vCPUs (Intel Xeon).", "Together these used 1.9 vCPU-hours."]}}